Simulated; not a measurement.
{"subject": "A step of wet etching: the Si–C bond of SiF₃–CH₂OH, attacked in water by H₃O⁺ (hydrolysis), with 3 further water molecules", "context": "The cluster is a free molecule that stands for one site of a low-k film, as made or after a plasma, with no lattice to hold it. The etchant is met in acid baths. Clusters and etchants are crossed systematically, so this needn't be a workable etch, and one step's rate isn't a film's etch rate.", "cluster_smiles": "O[CH2:2][Si:1](F)(F)F", "etchant_smiles": "[OH3+:3]", "numbered_atoms": "1 is the centre, 2 leaves it, and 3 or an atom like it attacks. Protons on N, O, S and halogens are free to move, so the names are of the starting forms.", "total_charge": 1, "method": {"search": "A learned potential (OrbMol-v2), with a correction for the solvent that we fitted to DFT, searched at random for the complexes, intermediates and saddles, with protons passing directly or by way of the other molecules. It kept only paths on which the named etchant breaks the named bond, though a water may bind the centre too, and which leave the cluster's other bonds whole. So an attack by another of the molecules, on another bond or on a capping group may be faster. Most of that search ran on a quicker network that we taught to copy the potential, which then refined the lowest. All structures are closed shells, so no path by way of radicals, or of the solid's own electrons and holes, was searched.", "structures_and_vibrations": "B3LYP-D4 in PySCF, in a C-PCM continuum of water with SMD's radii (but at least 2 Å for metals), then converged the lowest candidates, followed each saddle downhill to both its ends by relaxations in short steps, and gave the vibrations, by differences of its forces. Its basis is def2-SVP on H to F, and def2-TZVP on heavier atoms without the main groups' f functions, with diffuse functions on N, chalcogens and halogens. Every structure, vibration and energy here is from DFT or beyond. ", "energies": "Final energies are single points by PySCF, in the def2-TZVPD basis with density fitting, in SMD's continuum of water at 25 °C, with SMD18's radii for Br and I and at least 2 Å for each metal. Elements past Kr have def2's scalar-relativistic core potentials, and there is no other relativity, no spin–orbit coupling and no counterpoise correction. The second continuum is C-PCM, with 1.2 times the van der Waals radii (1.32 Å for H, and at least 2.4 Å for metals) and no surface tensions. The values in a vacuum are on the same structures. There most ions with two or more negative charges don't bind their last electrons, which only the basis holds in. CCSD(T) is a composite estimate of its basis limit in a vacuum, with ωB97M-V's solvation energy added: Hartree–Fock in quadruple zeta, MP2's correlation extrapolated from triple and quadruple zeta (both by PySCF), and Psi4's DLPNO-CCSD(T) less its local MP2 in triple zeta, with its normal cut-offs, but for a tight one on pairs and looser ones on triples. The bases are jun-cc-pV(n+d)Z for H, B to F and Al to Cl, cc-pwCVnZ for the d block, and aug-cc-pwCVnZ less its highest diffuse shell for the heavier p block, with core potentials from Cu on. The d block's outer cores and the heavier p block's d shells are correlated, and other cores are frozen. On 14 small reactions of ours, the local approximation was 0.014 eV (0.6% of their mean size) from canonical CCSD(T) on average, and at most 0.04 eV (3%), and bound every complex a little too weakly.", "charges_and_bond_orders": "Charges, Wiberg's bond orders (both in intrinsic atomic orbitals) and frontier levels are ωB97M-V's in SMD. Atoms are numbered by their lines in that point's own structure, and angles are in degrees.", "free_energies": "A free energy adds to each method's energy the zero-point and thermal terms of a rigid rotor and harmonic oscillator, with Grimme's free-rotor entropy for soft modes, at 1 mol/L. Each state is the lowest arrangement that was found for it, with no symmetry number or entropy of conformers, so values are for one bond. Changes of conformer and of hydrogen bonds, the moves of protons away from an intermediate's centre or within the reactants' and products' complexes, and a metal's uptake of water are all taken to be fast.", "barriers_and_rates": "The barrier is the largest rise in free energy along the path, from the separate reactants, their complex, or any intermediate that is reached before that rise's top. B3LYP-D4, with estimated thermal terms, judges which minima off the path are so reached. But where such a minimum seemed deep enough to raise the barrier, and its way in lay within about 30 kJ/mol of that top, ωB97M-V at 25 °C settles it for all methods. Every method's barrier is along the path that is lowest by ωB97M-V, which needn't be its own lowest. Rates are Eyring's, with no tunnelling or recrossing. The continuum is that of pure water at 25 °C at every temperature, which is a rough stand-in for a hot or concentrated bath, and its own entropy is counted in the energy. Bringing molecules together costs a gas's entropy here, so a barrier from the separate reactants probably grows too fast with temperature, by roughly 15 kJ/mol in 100 K, and these rates give no reliable activation energy."}, "known_errors": "These calculations missed their check against measurements, in every method. On 31 measured rates of molecules in water, ωB97M-V's barriers are 13 kJ/mol (17%) off on average, which is over a hundredfold in rate. It orders 49 of 53 clearly different pairs of molecules' rates rightly, but its differences are about as far off as the measured ones are large. Against 19 etch rates of Si, Ge and their compounds, each taken as one site's barrier, it's 27 kJ/mol (30%) off, and orders only 16 of 21 clear pairs rightly, so it doesn't predict selectivities. Its 22 activation energies are 30 kJ/mol (51%) too low on average. No molecule tested an oxidation, fluoride's attack on Si, or any bond of Si or Ge but Si–O, and nothing tested HfO₂, ZrO₂, a low-k film or any III–V compound but AlN. H₃O⁺ has to stay beside the bond, and one of its own few waters attacks, so its barrier is probably higher than in a bath. Water's own path also runs in such a bath, so a barrier above water's doesn't mean that this etchant slows the step. In our own tests, three new searches in place of the one, with an earlier and less thorough way of following them up, moved 102 barriers by 4 kJ/mol (6%) on average, 13 of them by over 10, and by at most 26. Converging and vibrating the structures again in a triple-zeta basis on every atom moved 21 smaller cases' barriers by 1.2 kJ/mol (1.4%) on average, and by at most 4. The forces leave out the grid's response. Adding it, on a finer grid, moved 34 structures' free energies by 0.3 kJ/mol on average (0.4% of a typical barrier), and by at most 3.", "separate_reactants": {"about": "The zero of every level is the cluster alone at 1 mol/L, and the etchant together with its waters at 1 mol/L, each in the continuum.", "cluster": {"centre": "Si3", "centre's_charge": 2.05, "centre's_neighbours": [{"atoms": "Si3–C2", "group": "CH₂(O), which leaves", "length_ang": 1.845, "bond_order": 0.8, "charge": -0.49}, {"atoms": "Si3–F4", "group": "F", "length_ang": 1.594, "bond_order": 0.66, "charge": -0.57, "hydrogen_bonds_accepted": 0, "angle_from_the_leaving_atom": 113}, {"atoms": "Si3–F5", "group": "F", "length_ang": 1.594, "bond_order": 0.66, "charge": -0.57, "hydrogen_bonds_accepted": 0, "angle_from_the_leaving_atom": 113}, {"atoms": "Si3–F6", "group": "F", "length_ang": 1.593, "bond_order": 0.66, "charge": -0.57, "hydrogen_bonds_accepted": 0, "angle_from_the_leaving_atom": 111}], "highest_filled_eV": -10.919, "lowest_empty_eV": 0.806}, "etchant_with_its_waters": {"molecules": "H₃O⁺ + 3 H₂O", "highest_filled_eV": -12.24, "imaginary_modes_counted_as_real_per_cm": ["30i"]}}, "mechanism": "associative: the centre takes a new group, and the bond breaks afterwards", "lowest_path_found": [{"point": "the reactants' complex", "molecules": "SiCH₃OF₃ + H₃O⁺ + 3 H₂O", "free_energy_at_25_C_kJ_per_mol": {"ωB97M-V": 33.3, "PBE0-D3(BJ)": 28.7, "r²SCAN-D4": 26.6, "LC-ωPBE-D3(BJ)": 35.4, "CCSD(T)": 36.1, "ωB97M-V in C-PCM": 39.6}, "energy_without_thermal_terms_by_ωB97M-V_kJ_per_mol": -32.6, "centre": "Si3", "centre's_charge": 2.0, "centre's_neighbours": [{"atoms": "Si3–C2", "group": "CH₂(O), which leaves", "length_ang": 1.856, "bond_order": 0.82, "charge": -0.49}, {"atoms": "Si3–F4", "group": "F", "length_ang": 1.595, "bond_order": 0.66, "charge": -0.57, "hydrogen_bonds_accepted": 0, "angle_from_the_leaving_atom": 113}, {"atoms": "Si3–F5", "group": "F", "length_ang": 1.596, "bond_order": 0.66, "charge": -0.56, "hydrogen_bonds_accepted": 0, "angle_from_the_leaving_atom": 113}, {"atoms": "Si3–F6", "group": "F", "length_ang": 1.594, "bond_order": 0.66, "charge": -0.57, "hydrogen_bonds_accepted": 0, "angle_from_the_leaving_atom": 111}]}, {"point": "saddle 1", "what": "Between the two ends of its descents, Si3–O10 forms, H16 moves from O7 to O8 and H21 moves from O10 to O1.", "unstable_mode_per_cm": "826i", "that_mode_mostly_changes": ["O10–H21", "O1–H21"], "free_energy_at_25_C_kJ_per_mol": {"ωB97M-V": 65.6, "PBE0-D3(BJ)": 59.1, "r²SCAN-D4": 50.6, "LC-ωPBE-D3(BJ)": 61.3, "CCSD(T)": 74.5, "ωB97M-V in C-PCM": 79.1}, "energy_without_thermal_terms_by_ωB97M-V_kJ_per_mol": 4.5, "centre": "Si3", "centre's_charge": 1.94, "centre's_neighbours": [{"atoms": "Si3–C2", "group": "CH₂(O), which leaves", "length_ang": 1.894, "bond_order": 0.74, "charge": -0.5}, {"atoms": "Si3–F4", "group": "F", "length_ang": 1.626, "bond_order": 0.62, "charge": -0.59, "hydrogen_bonds_accepted": 0, "angle_from_the_leaving_atom": 124}, {"atoms": "Si3–F5", "group": "F", "length_ang": 1.623, "bond_order": 0.62, "charge": -0.59, "hydrogen_bonds_accepted": 0, "angle_from_the_leaving_atom": 121}, {"atoms": "Si3–F6", "group": "F", "length_ang": 1.667, "bond_order": 0.55, "charge": -0.62, "hydrogen_bonds_accepted": 0, "angle_from_the_leaving_atom": 93}, {"atoms": "Si3–O10", "group": "OH", "length_ang": 1.919, "bond_order": 0.4, "charge": -0.76, "hydrogen_bonds_accepted": 2, "angle_from_the_leaving_atom": 86}], "other_changing_bonds": [{"atoms": "O1–H21", "length_ang": 1.185, "bond_order": 0.43}, {"atoms": "O7–H16", "length_ang": 1.425, "bond_order": 0.25}, {"atoms": "O8–H16", "length_ang": 1.069, "bond_order": 0.58}, {"atoms": "O10–H21", "length_ang": 1.235, "bond_order": 0.39}], "other_imaginary_modes_counted_as_real_per_cm": ["61i"]}, {"point": "intermediate 1", "what": "an adduct", "molecules": "SiCH₄O₂F₃⁻ + 2 H₃O⁺ + H₂O", "free_energy_at_25_C_kJ_per_mol": {"ωB97M-V": 43.9, "PBE0-D3(BJ)": 40.5, "r²SCAN-D4": 32.1, "LC-ωPBE-D3(BJ)": 40.9, "CCSD(T)": 54.4, "ωB97M-V in C-PCM": 59.7}, "energy_without_thermal_terms_by_ωB97M-V_kJ_per_mol": -28.1, "centre": "Si3", "centre's_charge": 1.92, "centre's_neighbours": [{"atoms": "Si3–C2", "group": "CH₂(O), which leaves", "length_ang": 1.891, "bond_order": 0.73, "charge": -0.5}, {"atoms": "Si3–F4", "group": "F", "length_ang": 1.719, "bond_order": 0.48, "charge": -0.64, "hydrogen_bonds_accepted": 0, "angle_from_the_leaving_atom": 92}, {"atoms": "Si3–F5", "group": "F", "length_ang": 1.642, "bond_order": 0.6, "charge": -0.6, "hydrogen_bonds_accepted": 0, "angle_from_the_leaving_atom": 120}, {"atoms": "Si3–F6", "group": "F", "length_ang": 1.706, "bond_order": 0.5, "charge": -0.65, "hydrogen_bonds_accepted": 0, "angle_from_the_leaving_atom": 90}, {"atoms": "Si3–O10", "group": "OH", "length_ang": 1.696, "bond_order": 0.64, "charge": -0.82, "hydrogen_bonds_accepted": 1, "angle_from_the_leaving_atom": 123}], "imaginary_modes_counted_as_real_per_cm": ["10i"]}, {"point": "saddle 2", "what": "Between the two ends of its descents, Si3–O8 forms, Si3–C2 breaks and H18 moves from O8 to C2.", "unstable_mode_per_cm": "1221i", "that_mode_mostly_changes": ["O8–H18", "C2–H18"], "free_energy_at_25_C_kJ_per_mol": {"ωB97M-V": 168.8, "PBE0-D3(BJ)": 161.4, "r²SCAN-D4": 145.2, "LC-ωPBE-D3(BJ)": 166.6, "CCSD(T)": 183.3, "ωB97M-V in C-PCM": 184.7}, "energy_without_thermal_terms_by_ωB97M-V_kJ_per_mol": 100.3, "centre": "Si3", "centre's_charge": 1.98, "centre's_neighbours": [{"atoms": "Si3–C2", "group": "CH₃(O), which leaves", "length_ang": 2.063, "bond_order": 0.43, "charge": -0.42}, {"atoms": "Si3–F4", "group": "F", "length_ang": 1.667, "bond_order": 0.53, "charge": -0.61, "hydrogen_bonds_accepted": 0, "angle_from_the_leaving_atom": 85}, {"atoms": "Si3–F5", "group": "F", "length_ang": 1.623, "bond_order": 0.62, "charge": -0.59, "hydrogen_bonds_accepted": 0, "angle_from_the_leaving_atom": 113}, {"atoms": "Si3–F6", "group": "F", "length_ang": 1.665, "bond_order": 0.54, "charge": -0.62, "hydrogen_bonds_accepted": 0, "angle_from_the_leaving_atom": 85}, {"atoms": "Si3–O8", "group": "OH₂", "length_ang": 3.042, "bond_order": 0, "charge": -0.67, "hydrogen_bonds_accepted": 1, "angle_from_the_leaving_atom": 58}, {"atoms": "Si3–O10", "group": "OH", "length_ang": 1.669, "bond_order": 0.69, "charge": -0.83, "hydrogen_bonds_accepted": 1, "angle_from_the_leaving_atom": 132}], "other_changing_bonds": [{"atoms": "C2–H18", "length_ang": 1.347, "bond_order": 0.46}, {"atoms": "O8–H18", "length_ang": 1.327, "bond_order": 0.31}]}, {"point": "the products' complex", "molecules": "SiHOF₃ + CH₄O + H₃O⁺ + 2 H₂O", "energy_without_thermal_terms_by_ωB97M-V_kJ_per_mol": -135.3, "centre": "Si3", "centre's_charge": 2.14, "centre's_neighbours": [{"atoms": "Si3–C2", "group": "CH₃(O), which leaves", "length_ang": 4.111, "bond_order": 0, "charge": -0.22}, {"atoms": "Si3–F4", "group": "F", "length_ang": 1.592, "bond_order": 0.64, "charge": -0.56, "hydrogen_bonds_accepted": 1}, {"atoms": "Si3–F5", "group": "F", "length_ang": 1.583, "bond_order": 0.66, "charge": -0.57, "hydrogen_bonds_accepted": 0}, {"atoms": "Si3–F6", "group": "F", "length_ang": 1.586, "bond_order": 0.66, "charge": -0.57, "hydrogen_bonds_accepted": 0}, {"atoms": "Si3–O8", "group": "OH", "length_ang": 1.587, "bond_order": 0.84, "charge": -0.91, "hydrogen_bonds_accepted": 1}]}], "barrier": {"range_over_the_methods_kJ_per_mol": 39.5, "that_range_as_percent_of_ωB97M-V's_barrier": 23, "by_ωB97M-V_it_runs": "from the separate reactants to saddle 2", "its_parts_by_ωB97M-V_kJ_per_mol": {"energy_in_a_vacuum": 165.6, "the_continuum": -65.3, "zero_point_energy": 6.1, "thermal_enthalpy": -7.8, "minus_T_times_entropy": 70.2}, "the_same_rise_by_the_structures'_B3LYP-D4_kJ_per_mol": 176.2}, "rates": [{"celsius": 25, "barrier_by_ωB97M-V_kJ_per_mol": 168.8, "log10_of_the_rate_per_second_with_1_mol_per_L_of_etchant": {"ωB97M-V": -16.8, "PBE0-D3(BJ)": -15.5, "r²SCAN-D4": -12.7, "LC-ωPBE-D3(BJ)": -16.4, "CCSD(T)": -19.3, "ωB97M-V in C-PCM": -19.6}, "log10_of_the_dilute_rate_constant_from_the_separate_reactants_by_ωB97M-V_L_per_mol_s": -16.8}, {"celsius": 80, "barrier_by_ωB97M-V_kJ_per_mol": 181.2, "log10_of_the_rate_per_second_with_1_mol_per_L_of_etchant": {"ωB97M-V": -13.9, "PBE0-D3(BJ)": -12.8, "r²SCAN-D4": -10.4, "LC-ωPBE-D3(BJ)": -13.6, "CCSD(T)": -16.1, "ωB97M-V in C-PCM": -16.3}}, {"celsius": 160, "barrier_by_ωB97M-V_kJ_per_mol": 198.9, "log10_of_the_rate_per_second_with_1_mol_per_L_of_etchant": {"ωB97M-V": -11.0, "PBE0-D3(BJ)": -10.1, "r²SCAN-D4": -8.2, "LC-ωPBE-D3(BJ)": -10.8, "CCSD(T)": -12.8, "ωB97M-V in C-PCM": -13.0}}], "other_minima": [{"point": "intermediate 2", "what": "an adduct", "molecules": "SiCH₆O₂F₃⁺ + 3 H₂O", "free_energy_at_25_C_kJ_per_mol": {"ωB97M-V": 36.7, "PBE0-D3(BJ)": 36.0, "r²SCAN-D4": 29.8, "LC-ωPBE-D3(BJ)": 36.8, "CCSD(T)": 43.0, "ωB97M-V in C-PCM": 45.3}, "energy_without_thermal_terms_by_ωB97M-V_kJ_per_mol": -36.1, "centre": "Si3", "centre's_charge": 1.94, "centre's_neighbours": [{"atoms": "Si3–C2", "group": "CH₂(O), which leaves", "length_ang": 1.892, "bond_order": 0.75, "charge": -0.5}, {"atoms": "Si3–F4", "group": "F", "length_ang": 1.626, "bond_order": 0.61, "charge": -0.59, "hydrogen_bonds_accepted": 0, "angle_from_the_leaving_atom": 122}, {"atoms": "Si3–F5", "group": "F", "length_ang": 1.672, "bond_order": 0.54, "charge": -0.63, "hydrogen_bonds_accepted": 0, "angle_from_the_leaving_atom": 91}, {"atoms": "Si3–F6", "group": "F", "length_ang": 1.626, "bond_order": 0.61, "charge": -0.59, "hydrogen_bonds_accepted": 0, "angle_from_the_leaving_atom": 118}, {"atoms": "Si3–O10", "group": "OH₂", "length_ang": 1.9, "bond_order": 0.4, "charge": -0.71, "hydrogen_bonds_accepted": 0, "angle_from_the_leaving_atom": 96}]}], "net_reaction": {"about": "That bond's reaction with the neutral reagent, between separate molecules in the continuum with no explicit water, each at 1 mol/L but for water, which is pure. Against eight measured equilibria, ωB97M-V's net reactions are 28 kJ/mol (109%) too favourable for the four in which HF replaces a borate's OH, and 6 (47%) off on average for the rest.", "smiles": "O + OC[Si](F)(F)F >> CO + O[Si](F)(F)F", "free_energy_at_25_C_kJ_per_mol": {"ωB97M-V": -110.1, "PBE0-D3(BJ)": -105.7, "r²SCAN-D4": -115.3, "LC-ωPBE-D3(BJ)": -106.0, "CCSD(T)": -114.0, "ωB97M-V in C-PCM": -116.5}, "energy_without_thermal_terms_by_ωB97M-V_kJ_per_mol": -100.0}, "other_saddles_or_held_points": {"about": "These are the structures' own B3LYP-D4 energies, with no thermal terms, above the reactants' complex. None is on the paths above.", "list": [{"between": ["the reactants' complex", "intermediate 2"], "is_a_saddle": true, "energy_kJ_per_mol": 5.1, "changing_bonds_ang": ["Si–O 2.28"]}, {"between": ["the products' complex", "intermediate 2"], "is_a_saddle": true, "energy_kJ_per_mol": 159.8, "changing_bonds_ang": ["C–Si 2.12", "C–H 1.38", "O–H 1.06", "O–H 1.43", "O–H 1.27"]}]}, "starts_in_the_search": 8488, "series": ["SiF₃ bound to an organic group, in which what changes is the group that leaves", "SiF₃–CH₂OH with each etchant"], "structures_ang": {"the separate cluster": ["O -0.193 0.431 1.613", "C -0.489 0.531 0.222", "Si 0.555 -0.676 -0.704", "F 2.118 -0.425 -0.519", "F 0.308 -2.189 -0.265", "F 0.264 -0.604 -2.269", "H -0.731 1.080 2.092", "H -1.551 0.310 0.005", "H -0.282 1.542 -0.176"], "the reactants' complex": ["O 0.438 -0.520 -1.870", "C -0.963 -0.661 -2.107", "Si -2.028 -0.193 -0.661", "F -1.824 -1.139 0.606", "F -1.762 1.289 -0.134", "F -3.576 -0.269 -1.034", "O 1.238 -1.921 0.389", "O 1.435 1.766 -0.794", "O 1.466 0.497 1.406", "O -0.619 1.153 2.762", "H 0.729 -1.139 -1.162", "H -1.230 -0.001 -2.948", "H -1.218 -1.689 -2.422", "H 2.069 -2.423 0.359", "H 0.635 0.759 1.945", "H 0.590 -2.516 0.802", "H 2.316 1.976 -1.141", "H 1.097 1.015 -1.346", "H 1.367 -0.459 1.101", "H 1.491 1.073 0.542", "H -1.239 1.653 2.205", "H -0.409 1.747 3.502"], "saddle 1": ["O 0.365 -0.822 -0.412", "C 0.902 0.365 -1.066", "Si -0.275 1.833 -0.846", "F -1.547 2.122 -1.818", "F -0.227 2.740 0.499", "F 0.722 2.861 -1.700", "O 0.953 -0.965 2.365", "O -1.091 0.416 2.680", "O 0.193 -2.820 -2.009", "O -1.399 0.610 0.115", "H 0.299 -1.618 -1.052", "H 1.888 0.592 -0.635", "H 1.039 0.157 -2.138", "H 0.964 -1.045 1.386", "H 1.780 -0.515 2.602", "H -0.184 -0.147 2.625", "H -1.333 0.598 1.707", "H -0.904 1.272 3.107", "H -0.222 -2.576 -2.852", "H 1.066 -3.169 -2.251", "H -0.685 -0.375 -0.091", "H -2.304 0.485 -0.218"], "intermediate 1": ["O -0.291 0.843 1.957", "C 0.995 0.163 2.003", "Si 1.066 -1.497 1.099", "F -0.635 -1.501 0.849", "F 0.926 -2.900 1.939", "F 2.758 -1.545 1.303", "O -1.537 1.165 -1.906", "O -0.417 2.438 0.103", "O -0.419 -1.156 -2.348", "O 1.248 -1.615 -0.583", "H -0.976 0.172 1.780", "H 1.734 0.853 1.570", "H 1.274 0.021 3.061", "H -1.494 1.699 -2.719", "H -0.865 1.977 -0.678", "H -2.487 1.049 -1.728", "H -0.966 3.204 0.350", "H -0.378 1.738 0.947", "H -0.869 -0.263 -2.170", "H -1.111 -1.843 -2.340", "H 0.285 -1.367 -1.572", "H 2.160 -1.637 -0.914"], "saddle 2": ["O -0.991 0.605 2.291", "C 0.386 0.413 2.067", "Si 1.085 -1.112 0.866", "F -0.523 -1.535 0.740", "F 1.457 -2.458 1.693", "F 2.585 -0.435 1.114", "O -1.722 1.051 -1.621", "O 0.537 1.667 -0.246", "O -0.612 -1.093 -2.468", "O 1.275 -1.237 -0.787", "H -1.472 -0.147 1.909", "H 0.933 1.324 2.364", "H 0.812 -0.313 2.801", "H -2.013 1.668 -2.314", "H -0.315 1.534 -0.743", "H -2.493 0.918 -1.044", "H 0.529 2.584 0.078", "H 0.580 0.871 0.815", "H -1.135 -0.260 -2.168", "H -1.201 -1.868 -2.399", "H 0.167 -1.212 -1.795", "H 2.131 -0.965 -1.155"], "the products' complex": ["O -1.468 0.738 -0.800", "C -0.966 1.216 -2.065", "Si 0.627 -2.314 -0.684", "F 1.927 -1.417 -0.478", "F 0.903 -3.693 0.043", "F 0.554 -2.608 -2.241", "O 2.296 1.409 0.503", "O -0.691 -1.662 -0.086", "O -0.478 -0.704 2.660", "O -0.124 1.460 1.340", "H -1.042 -0.765 -0.388", "H -1.170 2.291 -2.171", "H -1.428 0.656 -2.891", "H 0.860 1.455 1.036", "H 2.476 0.506 0.190", "H 0.118 1.043 -2.060", "H -2.430 0.868 -0.748", "H -0.748 -1.286 1.924", "H -1.230 -0.693 3.275", "H 2.959 1.578 1.192", "H -0.264 0.633 1.936", "H -0.679 1.288 0.516"], "intermediate 2": ["O 1.225 0.055 -1.060", "C 0.032 -0.109 -1.876", "Si -1.689 0.138 -1.130", "F -2.463 -1.063 -0.353", "F -2.404 -0.262 -2.587", "F -2.336 1.630 -1.148", "O -0.367 -1.327 2.274", "O 1.005 2.285 0.311", "O 1.593 -1.806 0.476", "O -1.072 0.603 0.605", "H 1.258 0.940 -0.583", "H 0.134 0.577 -2.730", "H 0.088 -1.129 -2.284", "H -0.130 -1.034 3.169", "H -1.036 -2.022 2.395", "H 0.945 -1.714 1.221", "H 0.898 3.125 -0.165", "H 1.654 2.453 1.015", "H 1.406 -0.771 -0.348", "H 2.480 -1.779 0.873", "H -0.815 -0.122 1.251", "H -0.405 1.333 0.674"]}, "run_times": ["search by a learned potential (OrbMol-v2) plus a model of solvation, 2 runs (13 to 22 atoms): 310 to 1,444 s each on 16 vCPUs (AMD EPYC, Intel Xeon).", "convergence of saddles, with the descents to their ends, by B3LYP-D4 in C-PCM water, in PySCF, 4 runs (22 atoms): 430 to 623 s each on 8 vCPUs (AMD EPYC, Intel Xeon).", "relaxation of the lowest candidates by B3LYP-D4 in C-PCM water, in PySCF, 6 runs (22 atoms): 31 to 441 s each on 8 vCPUs (AMD EPYC).", "vibrations by B3LYP-D4 in C-PCM water, in PySCF, 6 runs (22 atoms): 412 to 598 s each on 16 vCPUs (AMD EPYC, Intel Xeon).", "def2-TZVPD single points in PySCF, in four functionals in SMD water, and in ωB97M-V also in C-PCM and a vacuum, 13 runs (3 to 22 atoms): 18 to 604 s each on 4 vCPUs (AMD EPYC, Intel Xeon).", "search by a learned potential (OrbMol-v2) plus a model of solvation, 4 runs (3 to 9 atoms): 10 to 93 s each on 4 vCPUs (AMD EPYC).", "relaxation of the lowest candidates by B3LYP-D4 in C-PCM water, in PySCF, 5 runs (3 to 13 atoms): 15 to 107 s each on 4 vCPUs (AMD EPYC).", "vibrations by B3LYP-D4 in C-PCM water, in PySCF, 5 runs (3 to 13 atoms): 7 to 149 s each on 4 vCPUs (AMD EPYC, Intel Xeon)."]}